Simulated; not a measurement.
{"formula": "Rb2Cr2O(AsO4)2", "space_group": "Pnma", "property": "refractive index and optical absorption", "method": {"name": "r²SCAN+U by independent particles, moved to HSE06's gap, without excitons, local fields, phonons or spin–orbit coupling", "program": "dft", "known_error": "We have no test on magnets, and in our tests on 54 other crystals with direct gaps over 1.2 eV, it missed the refractive index measured below the gap by 3% on average."}, "notes": ["In a magnet one shift for all transitions is crude, and those within an ion's own shell, which colour many such crystals, are missing. Its magnetic order, with its orbitals, has less symmetry than the given structure, and so adds to any difference between polarisations. Domains, or warmth, would average that part out.", "The onsets share the error of HSE06's gap. In our tests on 44 magnetic insulators of 3d metals, HSE06 missed the measured gap, mostly an edge of absorption, by 0.7 eV on average, and was usually too wide.", "Coordinates of k are in the reciprocal axes of the conventional cell.", "The remaining notes are on the crystal's structure and ground state.", "In our tests on oxides, the gap in r²SCAN with a U missed measured ones by 0.5 eV on average, and was about as often too wide as too narrow.", "r²SCAN+U can choose the wrong magnetic order, or give one to a crystal that really has none."], "caution": "The crystal's structure or ground state is in some doubt; see the notes after the results.", "values": {"refractive_index_at_long_wavelengths": 1.75, "electronic_permittivity": 3.08, "refractive_index_at_589_nm": 1.78, "refractive_index_at_589_nm_by_polarisation": {"along a": 1.79, "along b": 1.79, "along c": 1.76}, "birefringence_at_long_wavelengths": 0.031, "birefringence_at_589_nm": 0.036, "abbe_number": 40, "onset_of_direct_absorption_at_1_per_μm_eV": 4.63, "onset_above_band_gap_eV": 0.74, "onset_of_direct_absorption_at_10_per_μm_eV": 5.83, "direct_absorption_at_589_nm_per_μm": 0, "efficiency_of_an_ideal_solar_cell_0.5_μm_thick_by_direct_absorption_percent": 0.0}, "structure": {"cell": {"a": 8.582, "b": 5.678, "c": 18.519}, "sites": [["Rb", "4c", 0.0358, 0.25, 0.2303], ["Rb", "4c", 0.1024, 0.25, 0.6377], ["Cr", "4a", 0, 0, 0], ["Cr", "4c", 0.2229, 0.25, 0.4416], ["As", "4c", 0.1806, 0.25, 0.8601], ["As", "4c", 0.3241, 0.25, 0.0536], ["O", "4c", 0.0055, 0.25, 0.478], ["O", "4c", 0.0366, 0.25, 0.9267], ["O", "4c", 0.0882, 0.25, 0.7821], ["O", "4c", 0.3122, 0.25, 0.1427], ["O", "4c", 0.4465, 0.25, 0.4335], ["O", "8d", 0.2033, 0.5075, 0.3694], ["O", "8d", 0.2293, 0.0038, 0.0198]], "relaxed_in": "r²SCAN+U (U = 1 eV on Cr)", "starting_structure": "a calculated one from the Materials Project"}, "ground_state": {"method": "r²SCAN+U", "program": "dft", "energy_above_hull_meV_per_atom": 0, "magnetic_order": "ferrimagnetic", "kind_of_order_is_decided_in_this_method": false}, "notes_on_the_results": {"notes": ["Every transition is moved up by 1.51 eV, which makes the least direct gap 3.89 eV, as in HSE06. That is also its band gap.", "The transition across r²SCAN+U's least direct gap, at the zone-boundary point k = (0, 0.5, 0), is forbidden or nearly so: its Kane energy 2|p|²/m is under 0.01 eV. The first transition at that point whose mean Kane energy is 1 eV or more lies 2.01 eV higher.", "Direct absorption that is under 1 per μm, but can still matter in a thick piece, begins at the least direct gap of 3.89 eV.", "Some polarisation reaches 1 per μm at 4.46 eV, and at 5.24 eV all of them do, a spread of 0.79 eV. By axis, it is first reached at 4.61 eV along a, 4.89 eV along b and 5.24 eV along c. In between, the strongest absorption falls back to 0.70 per μm, at 4.54 eV.", "Up to 11 eV, the mean ε₂, smoothed by 0.1 eV, has a peak of 3.0 at 7.7 eV.", "The remaining notes are on the crystal's structure and ground state.", "The magnetic order is undecided, since the lowest states are too close to rank with confidence.", "In rougher runs, whose k-points may differ, another magnetic order lies only 1.1 meV per Cr above the one that is given, and has a gap in r²SCAN+U that is about 0.4 eV wider.", "In its magnetic order, a distortion shifts atoms by up to 0.01 Å, which is averaged out in the structure that is given."]}, "run_times": {"this_property": ["HSE06 single point with band energies (60 atoms, 6 k-points, bands at 7 k-points, spin-polarised): 5.1 min on 32 vCPUs (Intel Xeon).", "r²SCAN+U single point with independent-particle optics (60 atoms, 48 k-points, 24-point k-mesh for the optics, 491 bands, k·p interpolation between the k-points, spin-polarised): 7.7 min on 16 vCPUs (Intel Xeon).", "r²SCAN+U single point with independent-particle optics (60 atoms, 48 k-points, 1 k-point for the optics, 126 empty bands, spin-polarised): 9.9 min on 16 vCPUs (Intel Xeon).", "Together these used 7.4 vCPU-hours."]}}